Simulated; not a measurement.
{"formula": "YZn5", "space_group": "P6/mmm", "property": "surface energy and work function", "of": {"face": "(1 0 -1 1)", "terminations": ["YZn2, with Zn at 1.02 Å beneath it as cut", "Zn, with Zn at 0.51 Å and Zn at 1.02 Å beneath it as cut"]}, "method": {"name": "r²SCAN on a slab", "program": "dft", "known_error": "In our r²SCAN tests, work functions were 0.2 eV too low on average and up to 0.7 (37 faces of 16 crystals), and five elements' mean surface energies within 21% of measurement; compounds' are untested."}, "notes": ["The surface stress is rough: in our test on one face of a metal, it went from 0.8 to 1.9 N/m with the mesh and the thickness.", "The cut breaks 27.7 Y–Zn (3.04 to 3.35 Å) and 27.7 Zn–Zn (2.56 to 3.04 Å) bonds per nm², for the two new faces together.", "The slab's two sides differ, so its energy and stress are their means, and any pair of numbers is in the order of the terminations.", "The slab is bare and stoichiometric. A learned potential (PET-OMat) chose its cut and starting positions, from which r²SCAN relaxed it, with its middle held. A reconstruction may have been missed, and no other thickness was tried."], "structure": {"cell": {"a": 5.274, "c": 4.122}, "sites": [["Y", "1a", 0, 0, 0], ["Zn", "2c", "1/3", "2/3", 0], ["Zn", "3g", 0.5, 0, 0.5]], "relaxed_in": "r²SCAN", "starting_structure": "a calculated one from the Materials Project", "slab": {"atoms": 30, "thickness_A": 15.3, "surface_cell": {"a": 5.27, "b": 6.69, "gamma": 66.8}}}, "values": {"mean_surface_energy_J_per_m2": 1.36, "work_function_eV": [3.71, 4.18], "mean_tensile_surface_stress_averaged_over_directions_N_per_m": 1.5, "outer_atoms_move_out_from_slab_middle_A": [{"Zn": -0.04, "Y": -0.19}, {"Zn": -0.11}]}, "ground_state": {"method": "r²SCAN", "program": "dft", "energy_above_hull_meV_per_atom": 0, "magnetic_order": "none"}, "notes_on_the_results": {"notes": ["Another cut of this face gives 1.37 J/m²."]}, "run_times": {"this_property": ["The learned potential PET-OMat, first guess at the structure, which DFT may not use (6 atoms): 9 s on 4 vCPUs (Intel Xeon).", "The learned potential PET-OMat, screening and relaxations of candidate slabs, 3 runs (at most 112 atoms): from 30 s (1 face) to 4.9 min (12 faces) on 16 vCPUs, summing to 6.1 min.", "r²SCAN relaxation in a fixed cell, 5 runs (cell with vacuum): from 19 s (24 atoms, 49 k-points, 4 steps) to 1.8 min (60 atoms, 24 k-points, 5 steps) on 16 vCPUs (AMD EPYC), summing to 4.7 min.", "r²SCAN single point, 7 runs: from 20 s (24 atoms, 121 k-points, cell with vacuum) to 3.0 min (60 atoms, 54 k-points, cell with vacuum) on 16 vCPUs (AMD EPYC), summing to 7.7 min.", "r²SCAN single point, 3 runs (6 atoms): from 14 s (1,936 k-points) to 48 s (2,310 k-points) on 4 vCPUs (AMD EPYC), summing to 93 s.", "Together these used 5.1 vCPU-hours.", "These runs were for 5 cuts of its faces together."]}}